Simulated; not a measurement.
{"fragment": "Al(C2H5)3", "formula": "AlC6H15", "covered_by": "CH3*, 10 in the cell, or 7.2 a nm²", "face": "Al₃Ta(110)", "about": "Part of a network of reactions for the thermal atomic layer deposition of Al3Ta on itself. The slab was cut from the crystal at rev-vdW-DF2's lattice (a = 3.846, c = 8.550 Å), and is 8.1 Å thick, with its lowest 57% of atoms held and Al outermost. In rev-vdW-DF2 it had the lowest surface energy of 23 endings of 9 low-index faces that aren't polar, each in its smallest cell, at chemical potentials midway between those of the film's equilibria with its two neighbouring solids. In rev-vdW-DF2's tests of this slab with Cl, CO and an adatom, a finer k-mesh than the energies' moved an energy of adsorption by up to 0.01 eV (0.7%), a wider cell (where the site was the same) by 0.01 eV (0.6%), and more held layers by 0.04 eV (2.3%), where the percentages are of those energies' mean size.", "method": "Plane-wave PAW DFT in our DFT code. rev-vdW-DF2 made the structures and vibrations, from starts that learned potentials proposed, and r²SCAN+rVV10, optB88-vdW and RPBE are single points on those structures. optB88-vdW is close kin to rev-vdW-DF2, so their agreement shows little. RPBE has no dispersion, so it binds large fragments too weakly, to the slab and to each other. A star marks what is adsorbed. Energies are electronic, with no zero-point energy unless they say so. PET-MAD ran with D3 dispersion. The slab is Al66Ta18, with its lowest 48 atoms held, in a cell of 1.40 nm² by 27.5 Å, with a dipole correction. Its k-mesh is 2×2 shifted for structures and 3×3 for energies, which are extrapolated from a Gaussian smearing of 0.2 eV. Each energy had a search for lower electronic states. rev-vdW-DF2's also tested for a magnet, and the other methods have spin only where it found one. In a bond or a structure the slab's atoms are marked (s) and the layer's (l), and z is from the slab's highest atom under the layer alone. Atoms count as bonded within 1.22 times the sum of their covalent radii plus 0.1 Å, and hollows of different stacking aren't told apart. Wavenumbers are with the slab held still, so by the reduced mass the stretch of a bond to one of its atoms is too low, by up to about half where that atom is much the lighter. The layer is held still too, so the stretch of a heavy atom's bond to one of its light atoms can be several times too low. The layer's copies are spectators, and whatever the equation names is added to them. Every structure has that same count, which stay whole on the slab but are arranged anew, and its energy is taken against the layer alone, as its own search arranged it, which needn't be the lowest way. What is added can squeeze the spectators into the rest of a small cell, which can cost more than on a wide face at this coverage. Only a metal atom that is added, bare or in a complex, may bond to spectators, and not if one of its ligands is their like. Any other bond to one counts as another species, and so as another step. Whether such a layer would form, or last at a process's temperature, isn't tested here.", "the_layer_alone_in_rev-vdW-DF2": {"copies_by_their_bonds": {"C to 1 Al": 9, "C to 1 Al and 1 Ta; H to 1 Ta": 1}}, "known_errors": ["Against 9 binding energies of H, O and small molecules on Ru, Rh and Ir, derived from measurements, the mean absolute error was 0.33 eV (29% of the mean size) in rev-vdW-DF2, 0.49 (43%) in r²SCAN+rVV10, 0.33 (29%) in optB88-vdW and 0.29 (25%) in RPBE. In rev-vdW-DF2, all of them were too strong. RPBE's error is mostly that of NH₃ and two alkanes, which it binds too weakly or not at all. In rev-vdW-DF2, 7 differences between them of over 0.2 eV (0.61 on average) were 25% off, and 100% had the right sign. So rev-vdW-DF2 missed our pass mark (0.2 eV and 25%, with differences under 50% off and 85% right in sign). Trends between faces are barely tested. No measured case had a halogen, a precursor or a large ligand, or was on Mo or a compound.", "In all 26 whole reactions that were checked against tabulated enthalpies (of metal halides, carbonyls and RuO₄), all four methods put the way from the gaseous precursor to the film too far uphill, by a mean 1.6 to 1.9 eV a molecule (47% to 57% of the mean size). Their spread doesn't show this error, and how it's shared among the steps is unknown.", "That check is of clean faces. Among spectators only two values were checked, water's binding among O on Ru and CO's barrier to burning among O on Rh (with 0.44 of a layer, against the measured 0.5), and the mean absolute error was 0.18 eV (20% of the mean size) in rev-vdW-DF2, 0.33 (37%) in r²SCAN+rVV10, 0.18 (21%) in optB88-vdW and 0.27 (30%) in RPBE. These are too few for a pass.", "A lower arrangement may exist. A fragment that is no step's reactant has seldom had such a start.", "Of 161 random states and tops on covered faces, a search twice as long from another seed found one lower by over 0.1 eV for 29 (18%), by 1.12 eV at most, and only a higher one for 25. It found one for 1 of the 2 that had none.", "In 14 random cases with no spin in the narrower cells, VASP's r²SCAN+rVV10 gave the saddles' heights over their two ends within 0.008 eV of this program's on average (1.0% of their mean size), and 0.04 eV at worst."], "search": "The learned potential PET-MAD relaxed 56 starts, and then 72 changes to the lowest. The starts brought the free molecule down onto the layer or into a hole in it, or took its poses from the clean face, so a lower form may lie behind a barrier. Some were set aside, as one of the slab's atoms left its site (6 starts); it broke up (6 starts). Another learned potential relaxed the lowest again. DFT relaxed 4 of the proposed structures.", "reaction": "Al(C2H5)3(g) → Al(C2H5)3*", "its_energy_eV": {"covered": {"rev-vdW-DF2": -0.65, "r²SCAN+rVV10": -0.79, "optB88-vdW": -0.84, "RPBE": 0.42, "range": "1.26 eV, 187% of their mean size (0.19 eV without RPBE)", "signs": "differ, but only by RPBE's"}, "clean": {"rev-vdW-DF2": -1.42, "r²SCAN+rVV10": -1.61, "optB88-vdW": -1.39, "RPBE": -0.05}}, "rise_from_the_clean_face_eV": {"rev-vdW-DF2": 0.76, "r²SCAN+rVV10": 0.82, "optB88-vdW": 0.55, "RPBE": 0.47, "range": "0.35 eV, 54% of their mean size (0.27 eV without RPBE)", "signs": "agree"}, "in_rev-vdW-DF2": {"bonded": "it lies clear of the slab", "bonded_on_the_clean_face": "Al to 2 Al and 1 Ta; C to 1 Al (×2)", "bonds_to_the_slab_Å": "none, and the nearest contact is 3.66 Å", "own_bonds_Å": {"Al1–C2": 1.98, "C2–C5": 1.54, "Al1–C9": 1.98, "C9–C12": 1.53, "Al1–C16": 2.0, "C16–C19": 1.54}, "bader_charge_e": -0.02, "bader_charges_e": {"Al1": 2.23, "C2": -0.66, "C5": 0.04, "C9": -0.66, "C12": 0.04, "C16": -0.64, "C19": 0.03}, "work_function_eV": {"the_layer_alone": 4.8, "with_it": 4.89}, "wavenumbers_cm-1": "37 46 57 61 67 72 85 91 96 104 117 151 184 202 206 248 290 313 467 528 571 602 625 657 885 892 910 925 932 936 973 988 996 1165 1176 1180 1210 1213 1216 1362 1363 1364 1393 1395 1401 1438 1443 1447 1453 1455 1455 2880 2888 2889 2902 2916 2917 2921 2938 2939 2957 2965 2965 2980 2984 2985", "to_the_nearest_spectators_Å": ["H15–H(l) 2.29", "H15–H(l) 2.29", "H7–H(l) 2.32"], "structure_Å": "Al1 0.00 0.00 4.53; C2 -0.89 -1.74 4.88; H3 -1.55 -2.02 4.04; H4 -1.59 -1.57 5.72; C5 0.05 -2.90 5.22; H6 0.66 -2.68 6.11; H7 0.76 -3.11 4.40; H8 -0.49 -3.84 5.42; C9 1.73 0.34 5.43; H10 1.54 0.25 6.52; H11 2.42 -0.50 5.21; C12 2.43 1.68 5.14; H13 1.78 2.54 5.38; H14 3.37 1.80 5.70; H15 2.69 1.77 4.07; C16 -1.12 1.50 3.84; H17 -1.36 1.30 2.78; H18 -0.53 2.44 3.84; C19 -2.42 1.70 4.63; H20 -3.06 2.50 4.22; H21 -3.03 0.78 4.66; H22 -2.22 1.98 5.68; H(l) 3.80 3.05 2.52; H(l) 3.50 0.57 2.29; H(l) 1.72 -3.88 2.44"}, "notes": ["Al(C2H5)3* is bound differently on the clean face (Al to 2 Al and 1 Ta; C to 1 Al (×2)), so the two faces' values are of unlike states."], "doubts": ["Some of these results are doubtful; see the notes after them."], "notes_on_the_results": {"doubts": ["On PET-MAD 8 of 56 starts of Al(C2H5)3* broke up, so it may split where it reaches the slab, as most of those starts put it in a ready hole in the layer. Its state is only the lowest that stayed whole.", "In rev-vdW-DF2 1 of 5 starts of Al(C2H5)3* on the clean face didn't stay as they were. The lowest of those became Al(C2H5)2* + C2H5*, 0.01 eV above the given state, which may be short-lived.", "On PET-MAD 37 of 112 starts of Al(C2H5)3* on the clean face broke up, so it may split as it lands. Its state is only the lowest that stayed whole."]}, "run_times": ["a search for a fragment's layers with the learned potential PET-MAD (172 atoms): 5,309 s on 16 vCPUs (AMD EPYC).", "anneals by molecular dynamics, and relaxations with a learned potential, and not DFT (124 atoms): 147 s on one shared H100.", "relaxations with a learned potential, and not DFT, 2 runs (124 to 146 atoms): 3 to 4 s each on one shared H100.", "rev-vdW-DF2 relaxation of a slab in our DFT code, 9 runs (124 to 146 atoms): 112 to 439 s each on 16 vCPUs (AMD EPYC, Intel Xeon).", "rev-vdW-DF2 single point on a slab in our DFT code, with a search for lower electronic states, 4 runs (124 to 146 atoms): 32 to 368 s each on 16 vCPUs (AMD EPYC).", "a search for a fragment's poses with the learned potential PET-MAD (106 atoms): 1,658 s on 16 vCPUs (AMD EPYC).", "a search for a fragment's poses among spectators with the learned potential PET-MAD (146 atoms): 1,106 s on 16 vCPUs (Intel Xeon).", "r²SCAN+rVV10 single point on a slab in our DFT code, with a search for lower electronic states, 2 runs (124 to 146 atoms): 177 to 237 s each on 16 vCPUs (AMD EPYC).", "optB88-vdW single point on a slab in our DFT code, with a search for lower electronic states, 2 runs (124 to 146 atoms): 83 to 146 s each on 16 vCPUs (Intel Xeon).", "RPBE single point on a slab in our DFT code, with a search for lower electronic states, 2 runs (124 to 146 atoms): 51 to 107 s each on 16 vCPUs (AMD EPYC, Intel Xeon).", "rev-vdW-DF2 force constants of an adsorbate by finite differences in our DFT code, 4 runs (146 atoms): 521 to 2,025 s each on 16 vCPUs (AMD EPYC, Intel Xeon)."]}